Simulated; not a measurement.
{"material": "amorphous Mg₀.₈Hf₀.₂O₁.₂ on Si", "family": "amorphous insulators on silicon, germanium and other cubic channels", "design": {"channel": "Si", "host": "Mg", "guest": "Hf", "share": 0.2, "nitrogen": 0}, "what": "band alignment of amorphous Mg₀.₈Hf₀.₂O₁.₂ and Si(001), as the mean of 10 stacks", "method": "A stack is periodic, with two abrupt interfaces on Si(001), and has no native oxide, interlayer, hydrogen or fixed charge. The insulator has just enough extra anions to take the electrons of the faces' cut bonds. The insulator was melted and quenched between the faces by the learned potential PET-MAD, with every mass set to 25 u, under restraints that keep the channel whole, its back bonds free of anions, the anions apart and the film unpolarised. Then r²SCAN relaxed it for up to about eight steps at one k-point, with the channel's inner planes held, and lined up the two sides by the potentials at their atoms. The insulator's edges are medians over 6 cells of the glass alone, which PET-MAD quenched and r²SCAN relaxed. They are from PBE0 with 1/ε∞ of exact exchange, in one snapshot of PET-MAD's zero-point and 300 K vibrations. The channel's edges are HSE06's at r²SCAN's lattice, with the valence edge raised as spin–orbit coupling raises r²SCAN's. The code is our DFT code, but for the channel's lattice and spin–orbit shift and the glass's ε∞, which are VASP's. The optical permittivity is from r²SCAN in VASP.", "check_against_measurements": {"summary": "This method failed its check, against internal photoemission from one group on 12 channels and photoemission from seven groups on silicon. Between channels, a change in the insulator's conduction edge over the channel's valence edge was 0.68 eV off (root mean square), where 0.5 was allowed and predicting no change gives 0.70. A change of insulator was 0.69 eV off for electrons, against 0.64, and 0.87 for holes, against 0.92. Without silica, both were about twice as far off as predicting no change. Against internal photoemission, the conduction edges of insulators other than silica lay 0.5 eV too low on silicon, on average, and 0.5 eV too high on germanium. Barriers for holes were 0.7 eV too high on average, and Al₂O₃'s and HfO₂'s on silicon 0.9 to 2.3 eV too high. Nine of the alloy channels weren't compared, SiGe among them. The channel's gap, which the barrier for electrons subtracts, is unchecked, as are the density, the permittivity and the bonds.", "properties": {}}, "caveats": ["The potential feels no long-range field, and it sets where the ions near the interface end up, and so the interface's dipole. Melting eight pairs again in r²SCAN moved their mean barriers by up to 0.7 eV, and the standard errors leave that out.", "A stack has a gap if r²SCAN gives it over 0.3 eV at its one k-point. The others are averaged in, and the mean is unsound if they are the majority.", "By our own rule, a cell is partly crystallised if its cations' strongest Bragg peak is over half a perfect crystal's. Glassy ones have 0.15 to 0.4 of it, and some lie between.", "The hybrid's gaps of these glasses can miss those of real films by about 2 eV either way. Silica's is 9.9 eV against a measured 8.9 (Afanas'ev and Stesmans, 2000)."], "against_photoemission": "This very pair wasn't compared. In the check's MgO on Si, the insulator's conduction edge over the channel's valence edge is 0.80 eV below one group's measured value, and the barrier for holes is 0.31 eV above what follows from that group's gap of the insulator. This design may miss by another amount.", "percent_of_stacks_with_a_gap": 100.0, "channel_gap_ev": 1.117, "values": {"electron_barrier_ev": 1.344, "hole_barrier_ev": 3.477, "insulator_gap_ev": 5.938, "density_g_cm3": 4.739, "optical_permittivity": 3.189}, "standard_errors_of_sampling": {"electron_barrier_ev": 0.095, "hole_barrier_ev": 0.092, "insulator_gap_ev": 0.105, "density_g_cm3": 0.032, "optical_permittivity": 0.013}, "standard_deviation_between_stacks_ev": 0.238, "with_the_glass_edges_from": {"r2scan": {"electron_barrier_ev": 0.764, "hole_barrier_ev": 2.028}, "hse06": {"electron_barrier_ev": 0.946, "hole_barrier_ev": 2.821}, "dielectric_dependent_pbe0_at_rest": {"electron_barrier_ev": 1.464, "hole_barrier_ev": 3.622}}, "partly_crystallised_but_counted_with_the_rest": {"stacks": "0 of 10", "cells_of_the_glass": "0 of 6"}, "definitions": "The barrier for holes is the channel's valence edge less the insulator's, and that for electrons is the insulator's conduction edge less the channel's. By our own rule, the glass's valence edge passes over one filled level for every 20 anions, which in oxides usually puts it 0.2 to 0.7 eV under the highest, and with nitrogen can put it further. Its conduction edge passes over up to as many empty levels that are spread over fewer than ten atoms.", "run_times": ["r²SCAN and HSE06 on the channel's crystal in our DFT code (8 atoms): 26 s on 16 vCPUs (Intel Xeon).", "melt, quench and vibrations of the glass with PET-MAD, 6 runs (121 atoms): 2,111 to 2,794 s each on 4 vCPUs (AMD EPYC).", "r²SCAN relaxation of the glass in our DFT code, 6 runs (121 atoms): 128 to 686 s each on 16 vCPUs (AMD EPYC, Intel Xeon).", "levels of the glass in our DFT code, once with HSE06 and twice with dielectric-dependent PBE0, 6 runs (121 atoms): 360 to 688 s each on 16 vCPUs (AMD EPYC, Intel Xeon).", "melt and quench of the insulator on the channel with PET-MAD, 10 runs (236 atoms): 1,014 to 1,491 s each on 16 vCPUs (AMD EPYC).", "r²SCAN relaxation of the stack in our DFT code, 10 runs (236 atoms): 115 to 279 s each on 16 vCPUs (AMD EPYC, Intel Xeon)."]}